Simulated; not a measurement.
{"series": "Ions by the loss of X from ZrBrX, in the gas", "what_changes": "the ligand X", "about": "These values are gathered from the members' own records, and the series may have further members that aren't given here. A pair of members is compared in the methods that have both. The methods disagree on it if two put it in opposite orders, each by more than any stated margin, and it's otherwise too close to tell if one is within that margin. Signs are counted likewise. A percentage is null where the mean size is within the margin. Agreement between methods doesn't show that they're right.", "quantities": [{"quantity": "the threshold at 0 K of dissociative attachment, with the electron on what is lost, in eV", "methods_and_checks": ["A threshold is the least energy that an electron has to bring for the parts at rest, with no barrier or resonance calculated, and a negative one means that the step gives out energy. Single points in PySCF, in a triple-zeta basis with diffuse functions (quadruple zeta for CCSD(T)), on ωB97X-D3(BJ) structures, with a shared spin–orbit shift and, unless the value is vertical, zero-point energy. A member may never have been made. Each ion has the lowest form that any start reached. Other isomers weren't searched for, and may lie lower. Thresholds of attachment aren't checked against measurements."], "members": [{"member": "e⁻ + ZrCpBr → ZrBr + Cp⁻ (X = Cp)", "note": "The doublet of ZrBr lies too close to its quartet to be sure of its spin.", "ωB97M-V": 3.23, "PBE0-D3(BJ)": 3.19, "r²SCAN-D4": 3.07, "B2GP-PLYP-D3(BJ)": 3.38, "CCSD(T)": 3.43}, {"member": "e⁻ + ZrClBr → ZrBr + Cl⁻ (X = Cl)", "note": "The doublet of ZrBr lies too close to its quartet to be sure of its spin.", "ωB97M-V": 1.77, "PBE0-D3(BJ)": 1.73, "r²SCAN-D4": 1.7, "B2GP-PLYP-D3(BJ)": 1.92, "CCSD(T)": 1.92}, {"member": "e⁻ + ZrBr2 → ZrBr + Br⁻ (X = Br)", "note": "The doublet of ZrBr lies too close to its quartet to be sure of its spin.", "ωB97M-V": 1.38, "PBE0-D3(BJ)": 1.35, "r²SCAN-D4": 1.32, "B2GP-PLYP-D3(BJ)": 1.57, "CCSD(T)": 1.52}], "agreement": {"margin": 0.05, "all methods": {"on_each_member's_sign": {"agree": 3, "disagree": 0}, "on_each_pair's_order": {"agree": 3, "disagree": 0}}, "PBE0-D3(BJ) against ωB97M-V": {"on_each_member's_sign": {"agree": 3, "disagree": 0}, "on_each_pair's_order": {"agree": 3, "disagree": 0}, "mean_difference": -0.0367, "mean_absolute_difference_as_percent_of_the_mean_size": 1.7, "mean_absolute_difference_in_changes_between_members_as_percent_of_their_mean_size": 0.5}, "r²SCAN-D4 against ωB97M-V": {"on_each_member's_sign": {"agree": 3, "disagree": 0}, "on_each_pair's_order": {"agree": 3, "disagree": 0}, "mean_difference": -0.0967, "mean_absolute_difference_as_percent_of_the_mean_size": 4.5, "mean_absolute_difference_in_changes_between_members_as_percent_of_their_mean_size": 5.4}, "B2GP-PLYP-D3(BJ) against ωB97M-V": {"on_each_member's_sign": {"agree": 3, "disagree": 0}, "on_each_pair's_order": {"agree": 3, "disagree": 0}, "mean_difference": 0.163, "mean_absolute_difference_as_percent_of_the_mean_size": 7.7, "mean_absolute_difference_in_changes_between_members_as_percent_of_their_mean_size": 2.2}, "CCSD(T) against ωB97M-V": {"on_each_member's_sign": {"agree": 3, "disagree": 0}, "on_each_pair's_order": {"agree": 3, "disagree": 0}, "mean_difference": 0.163, "mean_absolute_difference_as_percent_of_the_mean_size": 7.7, "mean_absolute_difference_in_changes_between_members_as_percent_of_their_mean_size": 3.2}}}, {"quantity": "the threshold at 0 K of dissociative ionisation, in eV", "methods_and_checks": ["A threshold is the least energy that an electron has to bring for the parts at rest, with no barrier or resonance calculated, and a negative one means that the step gives out energy. Single points in PySCF, in a triple-zeta basis with diffuse functions (quadruple zeta for CCSD(T)), on ωB97X-D3(BJ) structures, with a shared spin–orbit shift and, unless the value is vertical, zero-point energy. A member may never have been made. Each ion has the lowest form that any start reached. Other isomers weren't searched for, and may lie lower. The check that follows covers only the members that are marked as within it. On 16 measured thresholds of dissociative ionisation (of halomethanes, three hydrides and three carbonyls), ωB97M-V is off by a mean of 0.25 eV (2.1%), which passes the limit of 3% that was set beforehand, as do its trends."], "members": [{"member": "e⁻ + ZrCpBr → ZrBr⁺ + Cp + 2 e⁻ (X = Cp)", "ωB97M-V": 11.5, "PBE0-D3(BJ)": 11.5, "r²SCAN-D4": 11.38, "B2GP-PLYP-D3(BJ)": 11.63, "CCSD(T)": 11.69}, {"member": "e⁻ + ZrClBr → ZrBr⁺ + Cl + 2 e⁻ (X = Cl)", "ωB97M-V": 11.84, "PBE0-D3(BJ)": 11.83, "r²SCAN-D4": 11.89, "B2GP-PLYP-D3(BJ)": 11.84, "CCSD(T)": 11.89}, {"member": "e⁻ + ZrBr2 → ZrBr⁺ + Br + 2 e⁻ (X = Br)", "ωB97M-V": 11.11, "PBE0-D3(BJ)": 11.19, "r²SCAN-D4": 11.26, "B2GP-PLYP-D3(BJ)": 11.23, "CCSD(T)": 11.23}], "agreement": {"margin": 0.05, "all methods": {"on_each_member's_sign": {"agree": 3, "disagree": 0}, "on_each_pair's_order": {"agree": 3, "disagree": 0}}, "PBE0-D3(BJ) against ωB97M-V": {"on_each_member's_sign": {"agree": 3, "disagree": 0}, "on_each_pair's_order": {"agree": 3, "disagree": 0}, "mean_difference": 0.0233, "mean_absolute_difference_as_percent_of_the_mean_size": 0.3, "mean_absolute_difference_in_changes_between_members_as_percent_of_their_mean_size": 12.3}, "r²SCAN-D4 against ωB97M-V": {"on_each_member's_sign": {"agree": 3, "disagree": 0}, "on_each_pair's_order": {"agree": 3, "disagree": 0}, "mean_difference": 0.0267, "mean_absolute_difference_as_percent_of_the_mean_size": 0.9, "mean_absolute_difference_in_changes_between_members_as_percent_of_their_mean_size": 37.0}, "B2GP-PLYP-D3(BJ) against ωB97M-V": {"on_each_member's_sign": {"agree": 3, "disagree": 0}, "on_each_pair's_order": {"agree": 3, "disagree": 0}, "mean_difference": 0.0833, "mean_absolute_difference_as_percent_of_the_mean_size": 0.7, "mean_absolute_difference_in_changes_between_members_as_percent_of_their_mean_size": 17.8}, "CCSD(T) against ωB97M-V": {"on_each_member's_sign": {"agree": 3, "disagree": 0}, "on_each_pair's_order": {"agree": 3, "disagree": 0}, "mean_difference": 0.12, "mean_absolute_difference_as_percent_of_the_mean_size": 1.0, "mean_absolute_difference_in_changes_between_members_as_percent_of_their_mean_size": 19.2}}}, {"quantity": "the threshold at 0 K of dissociative attachment, with the electron on what remains, in eV", "methods_and_checks": ["A threshold is the least energy that an electron has to bring for the parts at rest, with no barrier or resonance calculated, and a negative one means that the step gives out energy. Single points in PySCF, in a triple-zeta basis with diffuse functions (quadruple zeta for CCSD(T)), on ωB97X-D3(BJ) structures, with a shared spin–orbit shift and, unless the value is vertical, zero-point energy. A member may never have been made. Each ion has the lowest form that any start reached. Other isomers weren't searched for, and may lie lower. Thresholds of attachment aren't checked against measurements."], "members": [{"member": "e⁻ + ZrCpBr → ZrBr⁻ + Cp (X = Cp)", "note": "In the reference determinant of B2GP-PLYP-D3(BJ), ZrBr⁻ is a mixture of spins (⟨S²⟩ is 2.22, against 2.00 for a pure triplet), which makes B2GP-PLYP-D3(BJ) less sure.", "ωB97M-V": 3.82, "PBE0-D3(BJ)": 3.94, "r²SCAN-D4": 3.82, "B2GP-PLYP-D3(BJ)": 4.09, "CCSD(T)": 3.89}, {"member": "e⁻ + ZrClBr → ZrBr⁻ + Cl (X = Cl)", "note": "In the reference determinant of B2GP-PLYP-D3(BJ), ZrBr⁻ is a mixture of spins (⟨S²⟩ is 2.22, against 2.00 for a pure triplet), which makes B2GP-PLYP-D3(BJ) less sure.", "ωB97M-V": 4.17, "PBE0-D3(BJ)": 4.27, "r²SCAN-D4": 4.34, "B2GP-PLYP-D3(BJ)": 4.3, "CCSD(T)": 4.09}, {"member": "e⁻ + ZrBr2 → ZrBr⁻ + Br (X = Br)", "note": "In the reference determinant of B2GP-PLYP-D3(BJ), ZrBr⁻ is a mixture of spins (⟨S²⟩ is 2.22, against 2.00 for a pure triplet), which makes B2GP-PLYP-D3(BJ) less sure.", "ωB97M-V": 3.43, "PBE0-D3(BJ)": 3.63, "r²SCAN-D4": 3.71, "B2GP-PLYP-D3(BJ)": 3.68, "CCSD(T)": 3.43}], "agreement": {"margin": 0.05, "all methods": {"on_each_member's_sign": {"agree": 3, "disagree": 0}, "on_each_pair's_order": {"agree": 3, "disagree": 0}}, "PBE0-D3(BJ) against ωB97M-V": {"on_each_member's_sign": {"agree": 3, "disagree": 0}, "on_each_pair's_order": {"agree": 3, "disagree": 0}, "mean_difference": 0.14, "mean_absolute_difference_as_percent_of_the_mean_size": 3.7, "mean_absolute_difference_in_changes_between_members_as_percent_of_their_mean_size": 13.5}, "r²SCAN-D4 against ωB97M-V": {"on_each_member's_sign": {"agree": 3, "disagree": 0}, "on_each_pair's_order": {"agree": 3, "disagree": 0}, "mean_difference": 0.15, "mean_absolute_difference_as_percent_of_the_mean_size": 3.9, "mean_absolute_difference_in_changes_between_members_as_percent_of_their_mean_size": 37.8}, "B2GP-PLYP-D3(BJ) against ωB97M-V": {"on_each_member's_sign": {"agree": 3, "disagree": 0}, "on_each_pair's_order": {"agree": 3, "disagree": 0}, "mean_difference": 0.217, "mean_absolute_difference_as_percent_of_the_mean_size": 5.7, "mean_absolute_difference_in_changes_between_members_as_percent_of_their_mean_size": 18.9}, "CCSD(T) against ωB97M-V": {"on_each_member's_sign": {"agree": 3, "disagree": 0}, "on_each_pair's_order": {"agree": 3, "disagree": 0}, "mean_difference": -0.00333, "mean_absolute_difference_as_percent_of_the_mean_size": 1.3, "mean_absolute_difference_in_changes_between_members_as_percent_of_their_mean_size": 20.3}}}]}